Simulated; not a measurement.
{"formula": "C6H16Cl2P2Sn", "space_group": "P-1", "property": "Mössbauer parameters", "of": {"nucleus": "119Sn"}, "method": {"name": "r²SCAN+rVV10", "program": "dft", "known_error": "In our tests its isomer shifts missed 27 measured ones by 0.12 mm/s on average, and its splittings were typically a quarter off, and too large for tin(II)."}, "notes": ["The parameters are for atoms at rest. Velocities are for the γ ray of 23.87 keV. The splitting has the sign of eQVzz, for the excited level's tabulated quadrupole moment Q of −132 mb (Stone, IAEA, INDC(NDS)-0833, 2021).", "The isomer shift is against CaSnO₃ or SnO₂, from the density at the nucleus by a straight line that is fitted to the measured shifts of 27 sites. How well it ranks similar crystals hasn't been tested.", "Spin–orbit coupling is left out, which can move the gradients at and beside Sn. In our tests it moved some heavy elements' by next to nothing, and Bi's in Bi₂Se₃ by over half.", "The remaining notes are on the crystal's structure and ground state.", "In a crystal of molecules, the gap in r²SCAN+rVV10 was typically 35 to 45% narrower than by G₀W₀ in our tests."], "values": {"sites": {"Sn": {"isomer_shift_mm_per_s": 3.27, "quadrupole_splitting_mm_per_s": 1.94, "Vzz_1e21_V_per_m2": -22.4, "asymmetry": 0.52, "Vzz_axis": "at 31° to its shortest bond (to P)"}}}, "structure": {"cell": {"a": 7.326, "b": 7.757, "c": 11.011, "alpha": 74.75, "beta": 80.12, "gamma": 76.86}, "sites": [["Sn", "2i", 0.0157, 0.0495, 0.278], ["C", "2i", 0.0234, 0.4561, 0.7158], ["C", "2i", 0.2597, 0.6389, 0.5083], ["C", "2i", 0.2932, 0.7684, 1.0001], ["C", "2i", 0.3662, 0.5463, 0.7609], ["C", "2i", 0.4311, 0.0558, 0.8082], ["C", "2i", 0.4672, 0.699, 0.7595], ["P", "2i", 0.1618, 0.6332, 0.6715], ["P", "2i", 0.3059, 0.872, 0.8316], ["H", "2i", 0.0023, 0.5831, 0.1811], ["H", "2i", 0.0992, 0.3395, 0.6775], ["H", "2i", 0.1109, 0.4907, 0.3234], ["H", "2i", 0.1461, 0.6949, 0.4487], ["H", "2i", 0.2007, 0.8632, 0.0523], ["H", "2i", 0.2351, 0.6449, 0.02], ["H", "2i", 0.3126, 0.4824, 0.8576], ["H", "2i", 0.3234, 0.5004, 0.4991], ["H", "2i", 0.3454, 0.1562, 0.8585], ["H", "2i", 0.3633, 0.7276, 0.4799], ["H", "2i", 0.4352, 0.7372, 0.0285], ["H", "2i", 0.4101, 0.352, 0.1876], ["H", "2i", 0.4618, 0.4393, 0.7206], ["H", "2i", 0.434, 0.9977, 0.1533], ["H", "2i", 0.4541, 0.116, 0.7069], ["H", "2i", 0.4831, 0.2331, 0.337], ["Cl", "2i", 0.1453, 0.2733, 0.0621], ["Cl", "2i", 0.2257, 0.0976, 0.5209]], "relaxed_in": "r²SCAN+rVV10", "starting_structure": "a measured one from the Crystallography Open Database"}, "ground_state": {"method": "r²SCAN+rVV10", "program": "dft", "energy_above_hull_meV_per_atom": 18, "magnetic_order": "none"}, "notes_on_the_results": {"notes": ["By Löwdin's projections, Sn's valence shell holds 1.81 s and 1.85 p electrons, of which the p orbital along the axis of Vzz holds 0.81 electrons, and the two across it 0.52 each on average. These counts move charge from anions to cations, so they compare only between sites with like neighbours, and to about 0.03 electron. In our tests such counts followed large changes of a gradient, but not always those of about 10%. In a few test crystals an s electron was worth about +3.6 mm/s of shift, and a p electron −0.4."]}, "run_times": {"this_property": ["r²SCAN+rVV10 single point with electric field gradients (54 atoms, 75 k-points): 24 s on 16 vCPUs (Intel Xeon).", "r²SCAN+rVV10 single point (54 atoms, 75 k-points): 28 s on 16 vCPUs (Intel Xeon).", "Together these used 14 vCPU-minutes."]}}